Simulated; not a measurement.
{"property": "adsorption energy", "adsorbate": "OH", "adsorbate_name": "hydroxyl radical", "adsorbate_formula": "HO", "surface": "bare rutile SnO₂(110)", "series": ["Adsorption of the radicals CH3, NH2, OH and F on bare rutile SnO₂(110), changing the element", "Adsorption of OH on bare oxides, changing the oxide", "Adsorption of OH on the bare (110) faces of rutile oxides, changing the metal", "Adsorption of OH on rutile SnO₂(110), changing how the surface is ended"], "definition": "The energy of the slab with one adsorbate, less those of the relaxed clean slab and the free adsorbate, so that a negative one means binding. It has no zero-point, thermal or spin–orbit term.", "method": "Plane-wave PAW DFT, with a dipole correction and Gaussian smearing of 0.01 eV, extrapolated to none. r²SCAN+rVV10 relaxed the slabs at a cutoff of 570 eV with the Γ point. rev-vdW-DF2, RPBE-D3, HSE06-D3 and ωB97M-V are self-consistent single points on those structures, at 510 eV (570 for ωB97M-V). D3 is the dftd3 library's, with zero damping for RPBE and Becke–Johnson damping for HSE06. The free adsorbate is in a box, at Γ. The DFT code's cutoffs are the middle of a smooth edge, and its single points have its search for lower electronic states. Its runs with the adsorbate are spin-polarised, with the total moment held. Another of this case's structures may have a partly filled band, so this one and the clean slab also had single points with a Γ-centred 3×3 mesh. Those move its energy in r²SCAN+rVV10 only by 0.01 eV (0% of the first value), and the first mesh's values are kept. The lowest few structures were ranked again on the denser mesh, which gives the other relaxed structures' energies.", "slab": "The slab was cut from the bulk crystal, with 4 trilayers, of which the lowest 2 are held. Its back is bare and relaxed. Its cell has 96 O and 48 Sn, and one adsorbate on one side, which is 0.78 per nm².", "search": "The learned potential PET-MAD with D3 proposed poses from 80 starts and 24 further moves. DFT took a few steps in 6 trials, and went on to relax 3. The search was for the whole molecule, and didn't look for its reactions, whose products may lie much lower. Starts were put in contact, so a barrier may lie between the gas and a structure here.", "known_errors": "Against 25 measured energies of small molecules on bare MgO, TiO₂ and ZnO, r²SCAN+rVV10 passed our check. It missed them by 0.12 eV on average (20% of their mean), always binding too strongly, and changes between like cases by 0.08 eV (23%). The other methods' errors in the energies were 9% in rev-vdW-DF2, 17% in RPBE-D3, 24% in HSE06-D3 and 19% in ωB97M-V. None of those adsorbates was a radical or a reactive fragment, so this case counts as unchecked. In 76 adsorptions of molecules on silicon and, less often, its oxide and nitride, mostly weak ones, the mean differences from our values corrected to CCSD(T) were 8% (0.05 eV) for r²SCAN+rVV10, 10% for rev-vdW-DF2, 12% for ωB97M-V, 15% for RPBE-D3 and 17% for HSE06-D3. In 70 random cases, two searches that were at least as thorough as this one differed by over 0.05 eV in five (by up to 1.2 eV, or about 50%), and in a sixth only one of them found a minimum with the molecule whole. So a lower structure is missed in a few per cent or more. In 25 cases, 1.3 to 2 times the area moved the energy by 0.02 eV on average (1%), and 0.19 at most. In 27 cases on nine crystalline faces, a slab half as thick again moved it by 0.01 eV on average (1%) and 0.08 at most, but on rutile TiO₂(110) the thickness moved it by up to 0.3 eV (12%).", "notes": ["Binding on this face changes with the number of layers. On the bare slab, split water is bound about 0.1 eV (6%) more weakly than with five or six."], "adsorption_energy_eV": {"r²SCAN+rVV10": -1.72, "rev-vdW-DF2": -1.76, "RPBE-D3": -1.52, "HSE06-D3": -1.42, "ωB97M-V": -1.42}, "agreement": "The 5 functionals agree on the sign. They span 0.34 eV, or 20% of r²SCAN+rVV10's value.", "in_r²SCAN+rVV10": {"geometry": {"about": "A bond here is a distance within 0.4 Å of the sum of two covalent radii, or 0.3 Å with H.", "binding": "Its O is bonded to 1 Sn of the surface.", "bonds_to_the_surface": {"adsorbate O to surface Sn (which had bonds to 5 O)": {"ang": [2.07], "bond_index_ICOBI": [0.52]}}, "height_of_its_lowest_O_over_the_outermost_O_ang": 0.48, "its_most_changed_bonds_free_and_adsorbed_ang": {"O–H": [[0.973, 0.967]]}, "largest_move_in_the_slab_but_for_H_ang": {"O": 0.37}, "shortest_distance_to_its_periodic_images_ang": 11.0}, "parts_of_the_energy_eV": {"straining_the_slab": 0.71, "straining_the_adsorbate": 0.0, "joining_the_two_in_those_shapes": -2.43}, "rVV10's_term_within_the_whole_eV": -0.14, "bader_charges_e": {"net_on_the_adsorbate's_atoms": -0.38, "at_its_closest_bonds_before_and_after": {"adsorbate O": [-0.56, -0.97], "surface Sn (which had bonds to 5 O)": [2.53, 2.6]}}, "dipole_of_the_free_adsorbate_debye": 1.64, "shift_of_the_vacuum_level_on_adsorption_eV": -0.18, "moments_muB": {"free_adsorbate": 1.0, "clean_slab": 0.0, "slab_with_the_adsorbate": 1.0, "of_which_on_the_adsorbate_by_hirshfeld": 0.38, "largest_on_an_atom_of_the_slab": {"O": 0.58}}, "vibrations": {"about": "Harmonic and unscaled. The slab is fixed. Modes against the surface are rough, and those under 100 cm⁻¹ aren't listed.", "free_per_cm": [3716], "adsorbed_per_cm": [3770, 759, 480, 419, 206, 195], "change_of_zero_point_energy_on_adsorption_eV": 0.13}, "other_relaxed_structures": [{"binding": "Its O is bonded to 1 O of the surface.", "closest_bonds": ["adsorbate O to surface O (which had bonds to 2 Sn), 1.45 Å"], "energy_from_the_same_zero_eV": -0.62}], "structure": {"about": "In Å, from the slab's nearest atom, with z along the outward normal.", "cell_ang": [[11.709, 0.0, 0.0], [4.018, 10.997, 0.0], [0.0, 0.0, 30.0]], "adsorbate": ["O -0.31 0.75 1.90", "H -1.04 0.37 2.40"], "nearest_atoms_of_the_slab": ["Sn 0.00 0.00 0.00", "O -1.76 2.50 1.42", "O 0.68 1.96 -0.21", "O -2.08 0.02 -0.13", "O 2.07 -0.14 0.20", "O -0.59 -1.99 0.22", "Sn -0.50 3.59 0.17", "Sn -3.22 1.71 0.15", "O -4.45 0.80 1.40", "Sn 2.69 1.76 -0.17", "Sn -2.58 -1.94 -0.18", "O 0.78 4.45 1.40"]}}, "orbital_levels_from_the_vacuum_eV": {"about": "A thin slab's edges differ from a thick crystal's, and may be those of either face. An empty level within 1.2 eV of the vacuum is left out.", "r²SCAN+rVV10": {"clean_slab_over_the_whole_zone": {"highest_filled": -7.83, "lowest_empty": -6.4}, "free_adsorbate": {"highest_filled": -7.69, "lowest_empty": -5.34}, "with_the_adsorbate_on_the_mesh": {"highest_filled": -7.68, "lowest_empty": -6.6, "shares_of_those_on_the_adsorbate": [0.0, 0.35]}}, "HSE06": {"clean_slab_over_the_whole_zone": {"highest_filled": -8.64, "lowest_empty": -6.22}, "free_adsorbate": {"highest_filled": -8.82, "lowest_empty": -4.72}, "with_the_adsorbate_on_the_mesh": {"highest_filled": -8.49, "lowest_empty": -6.12, "shares_of_those_on_the_adsorbate": [0.0, 0.23]}}}, "runs_below": "They are those on the slab with its adsorbate, and any that ran out of memory. The references' had like inputs, and are left out with their warnings. The first steps were stopped after six on purpose, which the DFT code can call a failure.", "run_times": ["search for poses with the learned potential PET-MAD-S 1.6.0 and D3 (146 atoms): 607 s on 16 vCPUs (Intel Xeon).", "r²SCAN+rVV10 first steps from several poses in the DFT code, 2 runs (146 atoms): 519 to 1,199 s each on 8 vCPUs (AMD EPYC).", "r²SCAN+rVV10 relaxation, 3 runs (146 atoms): 339 to 1,044 s each on 8 vCPUs (AMD EPYC).", "r²SCAN+rVV10 forces at displaced structures, for vibrations, in the DFT code (146 atoms): 1,859 s on 8 vCPUs (AMD EPYC).", "r²SCAN+rVV10 single point, 2 runs (146 atoms): 250 to 620 s each on 8 vCPUs (AMD EPYC).", "rev-vdW-DF2 and RPBE single points (146 atoms): 391 s on 8 vCPUs (AMD EPYC).", "HSE06 single point (146 atoms): 30 s on one H200.", "ωB97M-V single point (146 atoms): 93 s on one H200.", "r²SCAN+rVV10 single point, 2 runs (146 atoms): 666 to 1,128 s each on 32 vCPUs (AMD EPYC 9755)."]}